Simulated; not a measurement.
{"series": "SiH4* + F* → SiH3* + HF* on Mo(110)", "what_changes": "the layer that covers the face", "about": "These values are gathered from the members' own records, and the series may have further members that aren't given here. A pair of members is compared in the methods that have both. The methods disagree on it if two put it in opposite orders, each by more than any stated margin, and it's otherwise too close to tell if one is within that margin. Signs are counted likewise. A percentage is null where the mean size is within the margin. Agreement between methods doesn't show that they're right.", "quantities": [{"quantity": "the top above the reactants, in eV", "methods_and_checks": ["Plane-wave PAW DFT. rev-vdW-DF2 made the structures and vibrations, from starts that learned potentials proposed, and r²SCAN+rVV10, optB88-vdW and RPBE are single points on those structures. optB88-vdW is close kin to rev-vdW-DF2, so their agreement shows little. RPBE has no dispersion, so it binds large fragments too weakly, to the slab and to each other. A star marks what is adsorbed. Energies are electronic, with no zero-point energy unless they say so. PET-MAD ran with D3 dispersion. A covered cell keeps its whole layer, and no barrier to getting through that is counted. Against 15 barriers of small molecules on Ru, Rh, Ir and NiAl, derived from measurements (three are those of functionals that match molecular beams, one of them RPBE), the mean absolute error was 0.41 eV (46% of the mean size) in rev-vdW-DF2, 0.50 (55%) in r²SCAN+rVV10, 0.35 (39%) in optB88-vdW and 0.16 (18%) in RPBE. On average rev-vdW-DF2 put the 7 from the gas 0.56 eV (77%) too low, the 5 splittings on the surface 0.29 eV (31%) too low and the 3 recombinations 0.28 eV (22%) too high. In rev-vdW-DF2, 29 differences between them of over 0.2 eV (0.87 on average) were 58% off, and 86% had the right sign. So rev-vdW-DF2 missed our pass mark (0.2 eV and 25%, with differences under 50% off and 85% right in sign). RPBE met it. Trends between faces are barely tested. No measured case had a halogen, a precursor or a large ligand, or was on Mo or a silicide. That check is of clean faces. Among spectators only two values were checked, water's binding among O on Ru and CO's barrier to burning among O on Rh (with 0.44 of a layer, against the measured 0.5), and the mean absolute error was 0.18 eV (20% of the mean size) in rev-vdW-DF2, 0.33 (37%) in r²SCAN+rVV10, 0.18 (21%) in optB88-vdW and 0.27 (30%) in RPBE. These are too few for a pass."], "members": [{"member": "F*, 8 in the cell, or 7.1 a nm²", "note": "On the lowest proposed path DFT couldn't converge this step's saddle, so the barrier is only an estimate, which may be too high or too low. Its own record lists doubts. ", "r²SCAN+rVV10": 1.64, "optB88-vdW": 1.43, "RPBE": 1.28}, {"member": "F*, 12 in the cell, or 10.7 a nm²", "note": "On the lowest proposed path DFT couldn't converge this step's saddle, so the barrier is only an estimate, which may be too high or too low. Its own record lists doubts. ", "r²SCAN+rVV10": 1.93, "optB88-vdW": 1.62, "RPBE": 1.71}]}]}